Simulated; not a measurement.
{"formula": "CsCu2Se2", "space_group": "I4/mmm", "property": "relaxed structure and formation energy", "method": {"name": "r²SCAN", "program": "dft", "known_error": "On compounds other than oxides and halides in our tests, it missed measured formation enthalpies by 0.06 eV per atom and volumes by 1.6% on average. Its competing phases and elements may have used any of our builds. Put on one zero, their energies agreed within 0.13 meV per atom in nine of ten, but about one magnetic run in fifty ended in another state."}, "notes": ["A learned potential took the relaxation's first steps, and DFT finished it. No distortion of lower symmetry was looked for, except any that an order of spins or orbitals brings, so the crystal may be unstable against one.", "The hull is built from a list of measured and predicted phases of these elements, in the same method. Most of those were relaxed by a learned potential and then loosely by DFT, which in a few left the potential's cell as it was.", "In our tests the cohesive energies of 22 transition metals missed by 0.4 eV per atom on average, and a compound carries its elements' errors in proportion.", "The states at the Fermi level are averaged over about 0.1 eV.", "The formation energy is relative to bcc Cs, fcc Cu and trigonal Se.", "Our list of phases has no other structure of this formula, so none was compared."], "structure": {"cell": {"a": 4.011, "c": 14.952}, "sites": [["Cs", "2a", 0, 0, 0], ["Cu", "4d", 0, 0.5, 0.25], ["Se", "4e", 0, 0, 0.345]], "relaxed_in": "r²SCAN", "before_relaxation": {"source": "a calculated one from the Open Quantum Materials Database", "space_group": "I4/mmm", "cell": {"a": 4.051, "c": 14.913}, "sites": [["Cs", "2a", 0, 0, 0], ["Cu", "4d", 0, 0.5, 0.25], ["Se", "4e", 0, 0, 0.3455]]}}, "values": {"formation_energy_eV_per_atom": -0.659, "energy_above_hull_meV_per_atom": 0, "cohesive_energy_eV_per_atom": 3.36, "band_gap_eV": 0.0, "states_at_fermi_level_per_eV_per_atom": 0.52, "unenhanced_sommerfeld_coefficient_mJ_per_K2_per_mol_of_atoms": 1.24, "density_g_per_cm3": 5.77, "volume_Å3_per_atom": 24.06, "magnetic_order": "none", "dimensions_of_bonding": 3, "is_polar": false, "nearest_neighbours_Å": {"Cu–Se": 2.46, "Cs–Se": 3.66}, "neighbours": {"Cs": "8 Se at 3.66 Å [CsSe₈ cube]", "Cu": "4 Se at 2.46 Å and 4 Cu at 2.84 Å [CuSe₄ tetrahedron]", "Se": "4 Cu at 2.46 Å and 4 Cs at 3.66 Å"}, "lowest_mixture_of_other_formulas": [{"formula": "CsCu3Se3", "space_group": "Pm-3n", "share_of_atoms": 0.7, "formation_energy_eV_per_atom": -0.549, "structure_is_from": "Alexandria"}, {"formula": "CsCuSe", "space_group": "Cmcm", "share_of_atoms": 0.3, "formation_energy_eV_per_atom": -0.856, "structure_is_from": "Alexandria"}], "energy_above_that_mixture_meV_per_atom": -18}, "notes_on_the_results": {"notes": ["Through its 4 Se, Cu shares edges with 4 Cu, and corners with 4 Cu (Cu–Se–Cu 109°). That count leaves out Cs.", "The relaxed crystal is itself among the listed phases, one built by analogy.", "No lower state came from starting with parallel or opposed spins."]}, "run_times": {"relaxation_and_ground_state": ["The learned potential PET-MAD, first guess at the structure, which DFT may not use (5 atoms): 11 s on 4 vCPUs (Intel Xeon).", "r²SCAN single point, 10 runs: from 9 s (5 atoms, 72 k-points, spin-polarised) to 23 s (10 atoms, 144 k-points, spin-polarised, light settings) on 4 vCPUs (Intel Xeon), summing to 2.6 min.", "r²SCAN single point (10 atoms, 144 k-points, spin-polarised, light settings): 9 s on 16 vCPUs (Intel Xeon).", "r²SCAN relaxation (5 atoms, 400 k-points, 4 steps): 15 s on 4 vCPUs (Intel Xeon).", "r²SCAN single point with band energies (5 atoms, 400 k-points, bands at 172 k-points): 17 s on 4 vCPUs (Intel Xeon).", "Together these used 16 vCPU-minutes."]}}